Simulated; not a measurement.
{"formula": "Zr2CoZn", "space_group": "P4/mmm", "property": "orbital make-up of the electronic states", "method": {"name": "r²SCAN, with Löwdin's projections of the states", "program": "our DFT code", "known_error": "In our tests on 61 crystals, our DFT code and VASP agreed within 0.05 eV on a centre and 1 point on a share nine times in ten, but another choice of orbitals often changes a share by 10 to 60% of itself, and typically moves a centre by 0.1 eV, or by 0.3 for an early metal's d and 0.7 for a metal's p."}, "notes": ["Our DFT code projects the states on free atoms' orbitals, made orthogonal by Löwdin's method, and our own script averages over energy, so counts and shares are approximate.", "A shell's centre is the mean energy of the middle 80% of its filled states, over all its element's atoms, and its marks are the means around their 10% and 90% points. Its count includes its share of the bonds, so a formally empty shell has one too.", "In our tests against measurement (in arXiv:1505.05245 and arXiv:2007.11150), r²SCAN put the d states of Zn and Cd 1.6 to 3.2 eV too high.", "Energies are from the Fermi level, and states are counted down to −12 eV, or −17 for Zr 4d and Zn 3d. A shell may have gaps between its marks, so its centre is a mean and needn't be a level. Weight in a distant band can pull a mark far out, and the centre too.", "Densities of states are of both spins, and are converged to about 5%, except beside narrow peaks and in dips. Those at the Fermi level are averaged over about 0.1 eV, so beside a steep edge they take in its tail.", "The rest of the states lies in shells that aren't named, such as most elements' outer s, or in no orbital, as between the atoms. Most metals' empty p shells aren't projected on, so their neighbours' counts and shares take in part of that weight.", "The remaining notes are on the crystal's structure and ground state.", "r²SCAN puts the magnetic metals Cr, Fe and Co too low in energy beside many of their compounds, so one that has been made can seem unstable, most of all where that element is among its competing phases.", "r²SCAN can give a metal moments that are too large, or that the real one lacks, and can choose the wrong order."], "values": {"filled_shells": {"Zr 4d": {"electrons_per_atom": 3.4, "centre_eV": -1.87, "lower_mark_eV": -4.4, "upper_mark_eV": -0.3}, "Co 3d": {"electrons_per_atom": 7.7, "centre_eV": -2.38, "lower_mark_eV": -3.6, "upper_mark_eV": -1.2}, "Zn 3d": {"electrons_per_atom": 9.9, "centre_eV": -7.21, "lower_mark_eV": -7.4, "upper_mark_eV": -7.1}}, "states_at_the_fermi_level_per_eV_per_atom": 0.5, "mean_states_per_eV_per_atom_in_ranges_from_the_fermi_level": {"−1.5 to 0 eV": 0.84, "−0.3 to 0 eV": 0.7, "0 to 0.3 eV": 0.62, "0 to 1.5 eV": 0.7}, "shares_at_the_fermi_level_percent": {"Zr 4d": 70, "Co 3d": 9, "Zn 3d": 1, "the rest": 21}, "states_at_the_fermi_level_per_eV_per_atom_of_its_element": {"Zr 4d": 0.7, "Co 3d": 0.17, "Zn 3d": 0.01}}, "structure": {"cell": {"a": 3.247, "c": 6.634}, "sites": [["Zr", "2g", 0, 0, 0.2401], ["Co", "1c", 0.5, 0.5, 0], ["Zn", "1d", 0.5, 0.5, 0.5]], "relaxed_in": "r²SCAN", "starting_structure": "a calculated one from the Alexandria database"}, "ground_state": {"method": "r²SCAN", "program": "our DFT code", "energy_above_hull_meV_per_atom": 18, "magnetic_order": "antiferromagnetic"}, "notes_on_the_results": {"notes": ["Within 1.5 eV of the Fermi level the density of states, per eV and atom and averaged over about 0.1 eV, is highest (1.68) at the upper end of that range. Within 1.5 eV of the Fermi level it is lowest (0.23) at +0.50 eV."]}, "run_times": {"this_property": ["Our DFT code, r²SCAN single point with density of states (8 atoms, 363 k-points, 2,000-point k-mesh for the density of states, spin-polarised): 31 s on 16 vCPUs (AMD EPYC)."]}}